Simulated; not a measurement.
{"property": "core-level binding energies and their shifts (XPS)", "surface": "fluorinated wurtzite ZnO(10-10), with 11.9 F per nm²", "species": "ZrCl4 (zirconium tetrachloride), after a reaction on the surface. It is split into Cl3F2Zr (with F2 from the slab, bonded to the surface's O and Zn) and Cl (bonded to the surface's Zn). Within the adsorbate 1 Zr–Cl bond opened. Within the slab 6 Zn–F bonds opened and 5 Zn–F bonds formed.", "structure_from": "r²SCAN+rVV10 in our DFT code relaxed it, after a search with a learned potential. That search was for the whole adsorbate and met this product on the way, so other products may lie lower, and the barrier to it wasn't calculated. In that functional it lies at -2.85 eV from the clean slab and the free adsorbate.", "series": ["Core levels of the products of the adsorption of compounds of Zr on fluorinated wurtzite ZnO(10-10), with 11.9 F per nm², changing the ligands", "Core levels of the products of the adsorption of the compounds MCl4 on fluorinated wurtzite ZnO(10-10), with 11.9 F per nm², changing the central atom M", "Core levels of the products of the adsorption of ZrCl4 on fluorinated crystalline oxides, changing the oxide", "Core levels of the products of the adsorption of ZrCl4 on wurtzite ZnO(10-10), changing how the surface is ended"], "slab": "The slab was cut from the bulk crystal, with 4 bilayers, of which the lowest 2 are held. Some of the top layer's O were each exchanged for two F, at places that were sought with the learned potential PET-MAD and ranked in r²SCAN+rVV10. That layer is an oxyfluoride, with about a quarter of the F below the surface. Its back has the same ending, which is held too. Here its cell has 32 F, 64 Zn, 48 O, Zr and 4 Cl in all, on 1.34 nm², which makes 0.75 of the added species per nm². The clean face is metastable, as a rearranged form of a slab of 144 atoms lies about 1.6 eV lower in r²SCAN+rVV10.", "definition": "A binding energy is the energy that takes one electron out of that atom's core shell, with the other electrons relaxed and the nuclei held, as in the main line of an X-ray photoelectron spectrum (XPS). It counts from the clean face's vacuum level, with the substrate's own lines held where they are on the clean face, as spectra are aligned in practice. A measured spectrum counts from the sample's Fermi level, and so lies several eV lower, so it's the distances between the lines here, the substrate's included, that compare with one. A shift is this line less the other, so that a positive one is a higher binding energy. Its initial-state part is the change in the depth of the shell's Kohn–Sham level without a hole, and its final-state part is the rest, which is negative where the hole is better screened. Satellites, multiplets and vibrations are left out.", "method": "Plane-wave PAW DFT in VASP 6.6.1, in r²SCAN, HSE06 and PBEsol, all on that one structure, with a cutoff of 450 eV, real-space projectors, Gaussian smearing of 0.05 eV, the Γ point, and the Coulomb kernel cut off across the vacuum. The PAW files are F, Zn, O, Zr_sv and Cl_GW. Each energy is the difference of two self-consistent total energies, with and without the hole (ΔSCF). The hole is spherical and has no spin, and the rest of the core is frozen. The runs have no spin. The electron leaves the slab. Our own classical correction turns the thin slab, with a hole in every cell, into a thick solid with one hole. It treats the hole as a charge in a layered dielectric (after Komsa and Pasquarello, Phys. Rev. Lett. 110, 095505, 2013), whose permittivity is the slab's own answer to a field in r²SCAN. With a hole the bands' fillings are held, with few or no empty bands, so VASP's warnings of too few bands and of their order are expected. The energy is minimised until a step gains under 3 meV, or for at most 16 steps (twice, if those still gain over 30), in PBEsol from the ground state's orbitals, and then in each other functional from the last one's. That aims at the state which grows out of the ground state, though where the hole pulls an empty level down, electrons can drift into it. Charges are Bader's, from critic2, and count the hole's own. They're only a rough guide to a shift, since a hole makes its atom's basin swell, and the border between two atoms of one element moves easily. So a species' gain of Bader electrons overstates what the hole draws from the slab, most of all where its atom is bonded to the surface. A bond here is a distance within about 0.4 Å of the sum of two covalent radii.", "scale": "The calculation gives only differences, so each functional is made to match one measured line of each element, which no shift depends on: Zr 3d5/2 at 178.8 eV from the Fermi level in zirconium (as given by the X-Ray Data Booklet), with HSE06 made to match r²SCAN on ZrCl4 gas instead; Cl 2p3/2 at 207.39 eV in HCl gas (as given by Beach, 1985); Zn 2p3/2 at 1021.8 eV from the Fermi level in zinc (as given by the X-Ray Data Booklet), with HSE06 made to match r²SCAN on ZnMe2 gas instead; O 1s at 539.9 eV in H2O gas (as given by Ozaki et al., 2016); F 1s at 694.31 eV in HF gas (as given by Beach, 1985). ", "known_errors": "Our lab check was on OH, water and small molecules on oxides, half of them on TiO₂. r²SCAN missed 14 measured shifts between two lines of one element in one sample by 0.30 eV on average, or 11% of their mean size (HSE06 by 0.31 eV and PBEsol by 0.29 eV), and by 1.1 at most, and had the right sign in 14 of the 14 of 0.2 eV or more. It missed 4 distances between lines of unlike elements by 0.34 eV on average, or 0.16% (HSE06 by 0.26 eV and PBEsol by 0.53 eV), and by 0.5 at most. That met our own marks. It had no case like this one, with such a species on this sort of substrate, so these values' errors may be larger. A transition metal's own line in a compound is less sure: r²SCAN missed 6 measured shifts of Ti, Cr, Fe and Co between gases by 0.45 eV on average, or 18% (HSE06 by 0.30 eV). The scale of Zr and Zn is set in a metallic crystal, and carries over to other materials less well. On such scales r²SCAN's binding energies of gases were off from measurements by -0.1 to +0.1 eV for Sn, -1.2 to -0.3 eV for Ti, -1.1 to -0.3 eV for Cr, +0.3 to +0.4 eV for Fe and +0.2 to +0.9 eV for Co (at most 0.3%), and no other element was tested. A distance between such a line and another element's has that error too, and shifts between like compounds should be surer. On the molecules by which we chose the PAW files, r²SCAN's shifts differed on average from those of all-electron PySCF, whose whole core relaxes, by 0.05 eV for Zr (2%; 4 molecules; 0.05 eV in the final-state part alone), 0.09 eV for Cl (3%; 7 molecules; 0.03 eV in the final-state part alone), 0.14 eV for Zn (6%; 3 molecules; 0.29 eV in the final-state part alone), 0.03 eV for O (2%; 8 molecules; 0.05 eV in the final-state part alone) and 0.03 eV for F (3%; 8 molecules; 0.01 eV in the final-state part alone). In tests on a few insulators and semiconductors, a line moved by 0.03 eV on average and 0.16 at most with the holes twice as far apart, at the same coverage (21 holes, in PBEsol); by 0.03 eV on average and 0.10 at most with a thicker slab (9 holes, in PBEsol); by 0.01 eV on average and 0.08 at most with a finer k-mesh (15 holes, in PBEsol); by 0.03 eV on average and 0.13 at most with a cutoff of 600 eV and exact projectors (9 holes, in r²SCAN). Between our thin slabs of one compound, the distance of the substrate's own lines from each other varies by up to about 0.4 eV (0.7 in SrTiO₃). No shift of a surface species from a free molecule was checked against measurements, and such a one also has the error of the face's vacuum level. The lines are for this coverage, and include the field of the species in the other cells. In three PBEsol tests outside metals, a quarter of the coverage moved a line by 0.14 to 0.37 eV, or 14 to 27% of the species' change to the vacuum level. A line also depends on its structure: bonds 0.02 Å shorter moved one molecule's Hf 4f by 0.22 eV.", "not_calculated": "The lines of 8 further sorts of atom in or beside the species.", "substrate": {"about": "Its own lines are of a hole on one atom near the clean slab's middle, which is only 6 Å under its outermost atoms, moved by their initial-state shifts to the mean of that element's atoms there.", "binding_energy_eV": {"Zn 2p3/2": {"r²SCAN": 1027.9, "HSE06": 1028.14, "PBEsol": 1027.7}, "O 1s": {"r²SCAN": 537.17, "HSE06": 537.24, "PBEsol": 537.19}}, "standard_deviation_of_those_atoms'_levels_in_r²SCAN_eV": {"Zn": 0.08, "O": 0.09}, "electronic_permittivity_in_the_slab's_middle_in_r²SCAN": 4.2, "change_of_the_vacuum_level_from_the_clean_face's_in_r²SCAN_eV": -0.19}, "lines": [{"line": "Zr 3d5/2", "atom": "Zr1", "which_is": "Zr in Cl3Zr, bonded to 3 Cl, and to 2 F and O of the surface", "atoms_like_it_with_itself": 1, "bond_lengths_ang": {"Cl": [2.34, 2.66, 2.71], "surface F": [1.93, 2.03], "surface O": [2.14]}, "height_over_the_clean_face's_outermost_heavy_atom_ang": 0.3, "doubt": "Its energy was slow to settle, probably as electrons drifted into a level that the hole pulls down. So every functional's value may include some or all of that transfer, and a measured line may be split, or lie higher. ", "binding_energy_eV": {"r²SCAN": 189.48, "HSE06": 189.7, "PBEsol": 188.91}, "shifts": [{"from": "free ZrCl4's Zr bonded to 4 Cl", "eV": {"r²SCAN": 0.13, "HSE06": 0.35, "PBEsol": -0.04}, "initial-state_part_in_r²SCAN_eV": 1.11, "final-state_part_in_r²SCAN_eV": -0.98}], "in_r²SCAN": {"bader_charge_without_and_with_the_hole_e": [2.59, 2.57], "species'_gain_of_bader_electrons_with_the_hole": 0.53, "correction_for_the_hole's_images_already_included_eV": 2.82}}, {"line": "Cl 2p3/2", "atom": "Cl2", "which_is": "Cl, bonded to 2 Zn of the surface", "atoms_like_it_with_itself": 1, "bond_lengths_ang": {"surface Zn": [2.3, 2.3]}, "height_over_the_clean_face's_outermost_heavy_atom_ang": 0.1, "binding_energy_eV": {"r²SCAN": 205.74, "HSE06": 205.86, "PBEsol": 205.64}, "shifts": [{"from": "free ZrCl4's Cl bonded to Zr", "eV": {"r²SCAN": -0.25, "HSE06": -0.17, "PBEsol": -0.37}, "initial-state_part_in_r²SCAN_eV": 0.91, "final-state_part_in_r²SCAN_eV": -1.16}], "in_r²SCAN": {"bader_charge_without_and_with_the_hole_e": [-0.57, 0.07], "species'_gain_of_bader_electrons_with_the_hole": 0.29, "correction_for_the_hole's_images_already_included_eV": 2.72}}, {"line": "Cl 2p3/2", "atom": "Cl3", "which_is": "Cl in Cl3Zr, bonded to Zr, and to 2 Zn of the surface", "atoms_like_it_with_itself": 1, "bond_lengths_ang": {"Zr": [2.71], "surface Zn": [2.36, 2.56]}, "height_over_the_clean_face's_outermost_heavy_atom_ang": 0.4, "binding_energy_eV": {"r²SCAN": 205.86, "HSE06": 206.01, "PBEsol": 205.74}, "shifts": [{"from": "free ZrCl4's Cl bonded to Zr", "eV": {"r²SCAN": -0.14, "HSE06": -0.01, "PBEsol": -0.27}, "initial-state_part_in_r²SCAN_eV": 1.08, "final-state_part_in_r²SCAN_eV": -1.22}], "in_r²SCAN": {"bader_charge_without_and_with_the_hole_e": [-0.62, 0.04], "species'_gain_of_bader_electrons_with_the_hole": 0.27, "correction_for_the_hole's_images_already_included_eV": 2.76}}, {"line": "Cl 2p3/2", "atom": "Cl4", "which_is": "Cl in Cl3Zr, bonded to Zr, and to Zn of the surface", "atoms_like_it_with_itself": 1, "bond_lengths_ang": {"Zr": [2.66], "surface Zn": [2.33]}, "height_over_the_clean_face's_outermost_heavy_atom_ang": 0.5, "binding_energy_eV": {"r²SCAN": 205.97, "HSE06": 206.13, "PBEsol": 205.85}, "shifts": [{"from": "free ZrCl4's Cl bonded to Zr", "eV": {"r²SCAN": -0.02, "HSE06": 0.11, "PBEsol": -0.16}, "initial-state_part_in_r²SCAN_eV": 1.18, "final-state_part_in_r²SCAN_eV": -1.2}], "in_r²SCAN": {"bader_charge_without_and_with_the_hole_e": [-0.6, 0.05], "species'_gain_of_bader_electrons_with_the_hole": 0.28, "correction_for_the_hole's_images_already_included_eV": 2.78}}, {"line": "Cl 2p3/2", "atom": "Cl5", "which_is": "Cl in Cl3Zr, bonded to Zr", "atoms_like_it_with_itself": 1, "bond_lengths_ang": {"Zr": [2.34]}, "height_over_the_clean_face's_outermost_heavy_atom_ang": 2.6, "binding_energy_eV": {"r²SCAN": 205.15, "HSE06": 205.3, "PBEsol": 205.06}, "shifts": [{"from": "free ZrCl4's Cl bonded to Zr", "eV": {"r²SCAN": -0.85, "HSE06": -0.73, "PBEsol": -0.94}, "initial-state_part_in_r²SCAN_eV": 0.18, "final-state_part_in_r²SCAN_eV": -1.03}], "in_r²SCAN": {"bader_charge_without_and_with_the_hole_e": [-0.58, 0.11], "species'_gain_of_bader_electrons_with_the_hole": 0.3, "correction_for_the_hole's_images_already_included_eV": 3.01}}, {"line": "Zn 2p3/2", "atom": "Zn6", "which_is": "surface Zn bonded to 2 O and F, and to 2 Cl of the species", "atoms_like_it_with_itself": 1, "bond_lengths_ang": {"O": [1.96, 2.07], "F": [2.14], "species Cl": [2.3, 2.56]}, "height_over_the_clean_face's_outermost_heavy_atom_ang": -1.5, "binding_energy_eV": {"r²SCAN": 1028.9, "HSE06": 1029.14, "PBEsol": 1028.58}, "shifts": [{"from": "the substrate's own line", "eV": {"r²SCAN": 1.0, "HSE06": 1.01, "PBEsol": 0.88}, "initial-state_part_in_r²SCAN_eV": 0.69, "final-state_part_in_r²SCAN_eV": 0.31}], "in_r²SCAN": {"bader_charge_without_and_with_the_hole_e": [1.3, 1.86], "correction_for_the_hole's_images_already_included_eV": 2.62}}, {"line": "O 1s", "atom": "O7", "which_is": "surface O bonded to 3 Zn, and to Zr of the species", "atoms_like_it_with_itself": 1, "bond_lengths_ang": {"Zn": [1.94, 1.96, 2.07], "species Zr": [2.14]}, "height_over_the_clean_face's_outermost_heavy_atom_ang": -1.7, "binding_energy_eV": {"r²SCAN": 537.49, "HSE06": 537.6, "PBEsol": 537.46}, "shifts": [{"from": "the substrate's own line", "eV": {"r²SCAN": 0.31, "HSE06": 0.35, "PBEsol": 0.27}, "initial-state_part_in_r²SCAN_eV": 0.11, "final-state_part_in_r²SCAN_eV": 0.2}], "in_r²SCAN": {"bader_charge_without_and_with_the_hole_e": [-1.28, -0.81], "correction_for_the_hole's_images_already_included_eV": 2.63}}, {"line": "F 1s", "atom": "F8", "which_is": "surface F bonded to Zr of the species", "atoms_like_it_with_itself": 2, "bond_lengths_ang": {"species Zr": [1.93]}, "height_over_the_clean_face's_outermost_heavy_atom_ang": -0.1, "binding_energy_eV": {"r²SCAN": 691.26, "HSE06": 691.32, "PBEsol": 691.07}, "in_r²SCAN": {"bader_charge_without_and_with_the_hole_e": [-0.71, 0.0], "range_of_the_like_atoms'_initial-state_shifts_from_this_one_eV": [0.0, 0.35], "correction_for_the_hole's_images_already_included_eV": 2.76}}, {"line": "Zn 2p3/2", "atom": "Zn9", "which_is": "surface Zn bonded to 2 F and O, and to Cl of the species", "atoms_like_it_with_itself": 1, "bond_lengths_ang": {"F": [1.93, 2.09], "O": [2.03], "species Cl": [2.3]}, "height_over_the_clean_face's_outermost_heavy_atom_ang": -1.2, "binding_energy_eV": {"r²SCAN": 1028.7, "HSE06": 1028.93, "PBEsol": 1028.39}, "shifts": [{"from": "the substrate's own line", "eV": {"r²SCAN": 0.8, "HSE06": 0.8, "PBEsol": 0.69}, "initial-state_part_in_r²SCAN_eV": 0.1, "final-state_part_in_r²SCAN_eV": 0.7}], "in_r²SCAN": {"bader_charge_without_and_with_the_hole_e": [1.39, 1.98], "correction_for_the_hole's_images_already_included_eV": 2.62}}], "agreement_of_the_functionals": {"shifts_whose_sign_they_agree_on": 5, "shifts_whose_sign_they_disagree_on": 1, "other_shifts_within_0.1_eV_of_zero_in_one_or_more": 2, "their_mean_span": "0.20 eV, or 47% of the shifts' mean size"}, "clean_face's_top_atoms'_binding_energies_in_r²SCAN_eV": ["F bonded to 2 Zn, 0.0 Å deep: 690.70", "Zn bonded to 2 O and 2 F, 1.2 Å deep: 1028.17", "O bonded to 3 Zn, 1.8 Å deep: 536.53", "F bonded to 3 Zn, 1.9 Å deep: 691.98", "Zn bonded to 3 F and O, 1.4 Å deep: 1028.73", "Zn bonded to 3 O and F, 2.6 Å deep: 1027.94", "O bonded to 4 Zn, 2.6 Å deep: 536.99", "F bonded to 2 Zn, 0.6 Å deep: 691.15"], "structure": {"about": "In Å, with z along the outward normal. The atoms with lines are numbered, and the rest of the species and the slab's nearest atoms follow.", "cell_ang": [[12.903, 0.0, 0.0], [0.0, 10.392, 0.0], [0.0, 0.0, 26.0]], "atoms": ["Zr1 0.00 0.00 0.00", "Cl2 -2.18 -2.71 -0.23", "Cl3 1.19 -2.43 0.12", "Cl4 0.47 2.61 0.26", "Cl5 -0.24 -0.36 2.30", "Zn6 -0.49 -2.81 -1.77", "O7 -0.37 -0.75 -1.97", "F8 -1.78 0.66 -0.38", "Zn9 -4.09 -2.73 -1.51", "F -5.49 -2.54 -0.21", "Zn -2.01 -0.21 -2.87", "Zn 0.98 0.22 -3.01", "O 1.07 -3.19 -2.90", "O -5.58 -2.95 -2.86", "F 1.84 0.43 -0.73", "F -3.89 -4.78 -1.90", "F -2.09 -3.07 -3.17", "F -3.80 -0.67 -2.23", "Zn -0.76 2.98 -1.69", "Zn 2.59 -2.65 -1.77", "F -2.55 3.08 -0.86", "Zn 2.42 2.48 -1.56", "O -0.69 4.84 -2.12", "Zn -6.94 -2.30 -1.45", "F -1.69 1.74 -3.11", "Zn 0.90 5.26 -3.02", "Zn -5.67 -4.90 -2.91", "O 0.99 2.15 -2.82", "O 0.96 -0.46 -4.82", "F 2.70 -0.87 -2.69", "F 4.24 -2.92 -0.84", "Zn -2.32 5.15 -3.00", "Zn 1.02 -2.44 -4.72"]}, "run_times": ["the ground state of a slab in VASP, in PBEsol and then r²SCAN and then HSE06, with its answer to a field (149 atoms): 5,112 s on 16 vCPUs (AMD EPYC).", "a core hole of a slab in VASP, in PBEsol and then r²SCAN and then HSE06, 9 runs (149 atoms): 2,605 to 3,992 s each on 16 vCPUs (AMD EPYC, Intel Xeon)."]}